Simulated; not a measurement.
{"subject": "Diffusion of one Co adatom on Cu(111) with a quarter monolayer of S", "series": ["Adatoms on Cu(111) with a quarter monolayer of S, in which the adatom changes", "Co adatoms on Cu(111), with a quarter monolayer of an adsorbate, in which the adsorbate changes"], "substrate": "The cell has Cu₆₄S₄ and one adatom, in 10.07 × 10.07 Å at 60°, and is 23.3 Å high. It was cut from the fcc crystal (a = 3.561 Å in r²SCAN+rVV10), with close-packed rows along x, and its lowest 32 atoms are held. The added element's arrangement is a chosen model, p(2×2) and begun in the fcc hollows, and wasn't compared with others, such as mixed, clustered or misfitted ones. The clean slab was relaxed in each semilocal method, also from one random shake, which found nothing lower by over 0.02 eV. No other reconstruction was tried, whatever the real face does.", "method": {"r²SCAN+rVV10": "Plane-wave PAW in the DFT code, with a cutoff of 510 eV (the middle of a smooth one), 3 × 3 k-points centred on Γ, Gaussian smearing of 0.15 eV extrapolated to zero, and a dipole correction. Spin is collinear, with a free moment. Each site and saddle is converged to 0.03 eV/Å on DFT's own forces, and each saddle's DFT curvature along its path is negative or nearly zero, unless a doubt says otherwise. Forces had an SCF tolerance of 1e-6 eV an atom, which is looser than the default. Each energy had the default, and the program's search for lower electronic states.", "PBEsol": "Converged in the same way at its own lattice constant (+0.1%), with a cutoff of 420 eV. Its points began at r²SCAN+rVV10's, and it had no search of its own for other sites or paths.", "RPBE": "Converged in the same way at its own lattice constant (+3.2%), with a cutoff of 420 eV. Its points began at r²SCAN+rVV10's, and it had no search of its own for other sites or paths.", "search": "The learned potential PET-OMat-S v1.0.0, corrected to this case's 22 r²SCAN+rVV10 points, proposed the structures. From 9 unlike places it found 4 sites and traced 5 paths between sites. Exchange with the surface's atoms isn't covered. Every energy here is DFT's, but which sites a saddle joins, and the stability of each point in other directions, rest on that corrected potential.", "left_out": "The energies have no zero-point or thermal part, and no spin–orbit coupling. The cell is neutral, and the surface has no defects but those named."}, "known_errors": ["No measurement on a strained, capped, alloyed or partly covered metal was compared. Against 87 measured barriers on flat faces, mostly of metals, r²SCAN+rVV10's median error is 26% (0.08 eV), more often too high than too low, which misses our mark of 20%. Between cases that share an adatom or a substrate and differ by over 0.1 eV, it has the right order in 169 of 186 pairs, with a mean error of 47% of the mean difference. The measurements have errors too, and those of different laboratories sometimes differ severalfold. On the 67 that all three have, the median errors are 25% in r²SCAN+rVV10, 26% in PBEsol and 19% in RPBE.", "Against 26 measured adsorption energies of metal atoms, nearly all on metals, r²SCAN+rVV10's median error is 26% (0.53 eV; always guessing the measured median gives 15%), and it binds too strongly in 21. That misses our mark of 10%.", "A harder search from other starts, begun on another potential, was made for 24 random cases of this sort. It changed none of 31 barriers by over 0.03 eV, and 2 more had a value in only one of the searches. Rearranged structures are only met by chance, and it met one over 0.1 eV below the usual search's lowest in 1 of those cases. In one its lowest site was 1.6 eV (20%) higher.", "In 15 random cases on flat metals, two more layers with a finer k-mesh and more vacuum changed barriers by a mean of 0.01 eV (2% of their mean size) and at most 0.03 eV, and adsorption energies by a mean of 0.04 eV (1% or less of their mean size) and at most 0.14 eV. In 1 case the larger cell gave no barrier. In one more the two cells' lowest sites were unlike structures, 2.8 eV apart.", "In 11 random cases on flat metals, a wider cell changed barriers by a mean of 0.01 eV (3% of their mean size) and at most 0.07 eV, and adsorption energies by a mean of 0.04 eV (1% of their mean size) and at most 0.11 eV. In one more the two cells' lowest sites were unlike structures, 1.1 eV apart."], "meanings": "An adsorption energy is from the clean slab and the free atom, and is negative where the atom binds. A barrier for hopping is the highest saddle on the lowest route that was found from the adatom's lowest site to a copy of it, less that site's energy. A structure counts as rearranged, and not as a site, if an atom of the slab has left its place, or if the adatom lies over 2 Å below where it would touch the slab from above (by covalent radii). The capping S isn't counted in that height, so a site may lie between the caps or under them. At a site the S may have moved to the next hollow, but not off the slab.", "energies_eV": {"barrier for hopping, in the easiest direction": {"r²SCAN+rVV10": 0.493, "PBEsol": 0.688, "RPBE": 0.597}, "adsorption energy": {"r²SCAN+rVV10": -4.298, "PBEsol": -4.912, "RPBE": -3.491}}, "agreement_between_methods": ["The barrier for hopping spans 0.195 eV among these 3 methods, or 33% of their mean size.", "The adsorption energy spans 1.421 eV among these 3 methods, or 34% of their mean size.", "They agree on the sign of each energy that more than one of them gives."], "rates_per_second": {"about": "At 25, 100, 250 and 400 °C, for crossing one copy of that saddle from the site that its barrier counts from, by transition-state theory with no tunnelling or recrossing. Every method takes r²SCAN+rVV10's prefactors, which treat the adatom alone, on a held slab, as a quantum harmonic oscillator. The prefactors haven't been checked against measurements, and an error of 0.1 eV in a barrier changes a rate 49-fold at 25 °C and 5.6-fold at 400 °C.", "hopping, in the easiest direction": {"prefactor": "5.0e12, 4.9e12, 4.9e12, 4.9e12 (from vibrations of 4.0, 5.2 and 5.5 THz at the site, and 4.4 and 5.4 THz across the saddle)", "r²SCAN+rVV10": "2.3e4, 1.1e6, 8.7e7, 9.9e8", "PBEsol": "1.2e1, 2.5e3, 1.1e6, 3.4e7", "RPBE": "4.0e2, 4.3e4, 8.7e6, 1.6e8", "fastest_over_slowest": "2.0e3, 4.3e2, 76, 29"}}, "routes_in_r²SCAN+rVV10": {"barrier for hopping, in the easiest direction": "Routes of this height span the whole plane. On the corrected potential one of them has 5 moves, of 0.3, 1.6, 1.6, 0.3 and 1.8 Å, and advances by (2.5, 4.4) Å."}, "sites_and_saddles_in_r²SCAN+rVV10": {"lowest site": {"nearest_neighbours_A": "2 S at 2.32, 1 Cu at 2.38, 1 S at 2.41, 2 Cu at 2.61", "height_over_the_clean_slab's_outermost_atom_A": 0.3, "most_displaced_atom_of_the_slab": "S, by 1.52 Å, with its neighbours 2 Cu at 2.25, 1 Cu at 2.31, 1 Co at 2.41 Å", "adatom's_Bader_charge_e": 0.7, "adatom's_Hirshfeld_moment_muB": 2.0, "cell's_moment_muB": 2.16, "change_in_the_work_function_eV": -0.39, "atoms_around_the_adatom_A": "Co 0.00 0.00 0.00; S 1.55 -1.72 -0.15; S -0.72 2.20 -0.15; Cu -0.93 -0.54 -2.12; S -2.08 -1.20 -0.22; Cu 1.66 -0.45 -1.97; Cu 0.43 1.66 -1.97; Cu 0.37 -2.69 -1.85; Cu -2.15 1.67 -1.85; Cu 2.89 1.67 -1.93; Cu -2.18 -2.72 -1.88; Cu -3.45 -0.53 -1.88"}, "saddle of the hop": {"energy_over_the_lowest_site_eV": 0.493, "place": "0.3 Å from an hcp hollow (above an atom of the second layer)", "nearest_neighbours_A": "2 S at 2.38, 2 Cu at 2.49, 1 Cu at 2.61", "height_over_the_clean_slab's_outermost_atom_A": 0.3, "most_displaced_atom_of_the_slab": "S, by 0.43 Å", "adatom's_Bader_charge_e": 0.69, "adatom's_Hirshfeld_moment_muB": 2.1, "cell's_moment_muB": 2.13, "change_in_the_work_function_eV": -0.49, "adatom's_rough_share_of_the_motion_along_the_path": 0.61, "atoms_around_the_adatom_A": "Co 0.00 0.00 0.00; S 1.96 1.35 -0.18; S -0.19 -2.37 -0.18; Cu -0.22 -1.31 -2.10; Cu 1.02 0.85 -2.10; Cu -1.42 0.82 -2.03; S -2.46 1.42 -0.22; Cu 2.30 -1.33 -1.97; Cu -2.75 -1.33 -1.97; Cu -0.22 3.05 -1.97; Cu -0.22 0.13 -4.05; Cu 1.04 -3.50 -1.81; Cu 3.55 0.85 -1.81"}, "other site 1": {"energy_over_the_lowest_site_eV": 0.049, "place": "an fcc hollow (above no atom of the second layer)", "nearest_neighbours_A": "1 S at 2.22, 1 S at 2.23, 1 Cu at 2.43, 1 Cu at 2.48, 1 Cu at 2.52", "height_over_the_clean_slab's_outermost_atom_A": 0.28, "most_displaced_atom_of_the_slab": "S, by 0.38 Å", "adatom's_Bader_charge_e": 0.61, "adatom's_Hirshfeld_moment_muB": 1.95, "cell's_moment_muB": 2.01, "change_in_the_work_function_eV": -0.41, "atoms_around_the_adatom_A": "Co 0.00 0.00 0.00; S -1.20 -1.86 -0.09; S 1.06 1.96 -0.10; Cu 1.18 -0.63 -2.02; Cu -1.41 -0.59 -1.96; Cu -0.16 1.58 -1.96; Cu -0.08 -2.79 -1.84; Cu 2.43 1.53 -1.85; Cu -2.61 1.55 -1.88; Cu 2.40 -2.81 -1.88; Cu 3.68 -0.61 -1.88"}, "other site 2": {"energy_over_the_lowest_site_eV": 0.479, "place": "an hcp hollow (above an atom of the second layer)", "nearest_neighbours_A": "3 S at 2.48, 1 Cu at 2.52, 2 Cu at 2.53", "height_over_the_clean_slab's_outermost_atom_A": 0.29, "most_displaced_atom_of_the_slab": "S, by 0.46 Å", "adatom's_Bader_charge_e": 0.71, "adatom's_Hirshfeld_moment_muB": 2.12, "cell's_moment_muB": 2.15, "change_in_the_work_function_eV": -0.47, "atoms_around_the_adatom_A": "Co 0.00 0.00 0.00; S -2.14 1.23 -0.18; S 2.14 1.24 -0.18; S 0.00 -2.47 -0.18; Cu 1.22 0.71 -2.09; Cu -0.01 -1.42 -2.09; Cu -1.24 0.71 -2.10; Cu 2.52 -1.46 -1.96; Cu -0.01 2.92 -1.96; Cu -2.53 -1.46 -1.97; Cu -0.01 0.00 -4.05"}}, "clean_surface": {"work_function_eV": {"r²SCAN+rVV10": 5.66, "PBEsol": 5.49, "RPBE": 5.42}}, "free_atom": {"moment_muB": {"r²SCAN+rVV10": 3.0, "PBEsol": 3.0, "RPBE": 3.0}}, "run_times": ["r²SCAN+rVV10 relaxation of a bulk metal in the DFT code (1 atoms): 8 s on 8 vCPUs (AMD EPYC).", "r²SCAN+rVV10 relaxation of a clean slab (68 atoms): 493 s on 16 vCPUs (AMD EPYC).", "search for sites and paths on the learned potential PET-OMat-S v1.0.0 (69 atoms): 189 s on 8 vCPUs (Intel Xeon).", "r²SCAN+rVV10 single points that steer the search in the DFT code, 6 runs (69 atoms): 297 to 1,171 s each on 16 vCPUs (AMD EPYC, AMD EPYC 9755, Intel Xeon, Intel Xeon 6975P-C).", "search for sites and paths on the learned potential PET-OMat-S v1.0.0, corrected to the DFT points so far, 4 runs (69 atoms): 108 to 299 s each on 8 vCPUs (AMD EPYC).", "r²SCAN+rVV10 points that settle a minimum, and its search for lower states, in the DFT code, 3 runs (69 atoms): 1,026 to 3,977 s each on 16 vCPUs (AMD EPYC, Intel Xeon).", "r²SCAN+rVV10 points that settle a saddle, and its search for lower states, in the DFT code (69 atoms): 976 s on 16 vCPUs (AMD EPYC).", "r²SCAN+rVV10 single point of a clean slab, with the search for lower states, in the DFT code (68 atoms): 740 s on 16 vCPUs (Intel Xeon 6975P-C).", "r²SCAN+rVV10 states of a free atom in the DFT code (1 atoms): 152 s on 8 vCPUs (AMD EPYC).", "r²SCAN+rVV10 single points for the adatom's vibrations in the DFT code, 2 runs (69 atoms): 785 to 939 s each on 16 vCPUs (AMD EPYC, Intel Xeon).", "PBEsol relaxation of a bulk metal in the DFT code (1 atoms): 7 s on 8 vCPUs (AMD EPYC).", "PBEsol relaxation of a clean slab, 2 runs (68 atoms): 17 to 183 s each on 16 vCPUs (AMD EPYC).", "PBEsol single point of a clean slab, with the search for lower states, in the DFT code (68 atoms): 166 s on 16 vCPUs (AMD EPYC).", "PBEsol states of a free atom in the DFT code (1 atoms): 26 s on 8 vCPUs (AMD EPYC).", "PBEsol points that settle a minimum, and its search for lower states, in the DFT code, 2 runs (69 atoms): 660 to 827 s each on 16 vCPUs (Intel Xeon).", "PBEsol points that settle a saddle, and its search for lower states, in the DFT code (69 atoms): 1,061 s on 16 vCPUs (Intel Xeon).", "RPBE relaxation of a bulk metal in the DFT code (1 atoms): 6 s on 8 vCPUs (AMD EPYC).", "RPBE relaxation of a clean slab, 2 runs (68 atoms): 23 to 260 s each on 16 vCPUs (AMD EPYC).", "RPBE single point of a clean slab, with the search for lower states, in the DFT code (68 atoms): 216 s on 16 vCPUs (AMD EPYC).", "RPBE states of a free atom in the DFT code (1 atoms): 30 s on 8 vCPUs (AMD EPYC).", "RPBE points that settle a minimum, and its search for lower states, in the DFT code, 2 runs (69 atoms): 604 to 2,105 s each on 16 vCPUs (Intel Xeon).", "RPBE points that settle a saddle, and its search for lower states, in the DFT code (69 atoms): 1,491 s on 16 vCPUs (Intel Xeon)."]}